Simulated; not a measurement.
{"formula": "V7Ni", "space_group": "I4/mmm", "property": "a calculation that gave no result", "of": {"calculation": "magnetocrystalline anisotropy", "settings": {"functional": "r2SCAN", "self-consistent": false}}, "method": {"name": "magnetocrystalline anisotropy, for the crystal as relaxed in r²SCAN", "program": "dft"}, "caution": "The crystal's structure or ground state is in some doubt; see the notes after the results.", "structure": {"cell": {"a": 4.164, "c": 11.834}, "sites": [["V", "2a", 0, 0, 0], ["V", "4e", 0, 0, 0.2457], ["V", "8g", 0, 0.5, 0.1255], ["Ni", "2b", 0, 0, 0.5]], "relaxed_in": "r²SCAN", "starting_structure": "a calculated one from the Alexandria database"}, "ground_state": {"method": "r²SCAN", "program": "dft", "energy_above_hull_meV_per_atom": 22, "magnetic_order": "antiferromagnetic", "kind_of_order_is_decided_in_this_method": false}, "notes_on_the_results": {"notes": ["The anisotropy is not settled, since the spins' response to spin–orbit coupling comes out unstable. An unstable response may be the method's fault, or the calculated collinear order may be no minimum.", "The remaining notes are on the crystal's structure and ground state.", "The magnetic order is undecided, since the lowest states are too close to rank with confidence. Only some starts reach its moments, and DFT often gives such a metal moments that the real one lacks, so this one's may not be real."]}, "run_times": {"this_calculation": ["r²SCAN single point with force-theorem magnetic anisotropy, stopped by an error, 3 runs (16 atoms, 225 k-points, spin-polarised): 1.8 to 5.3 min each on 16 vCPUs (AMD EPYC), summing to 9.2 min."]}}